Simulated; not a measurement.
{"formula": "Ba2AlGe", "space_group": "P2_1/m", "property": "magnetic ground state among collinear orders", "method": {"name": "r²SCAN", "program": "dft", "known_error": "On metals with no moment on V to Ni or in an f shell in our tests, it told rightly whether a magnet has a net moment or is an antiferromagnet in 4 of 7, gave moments to 7 of 18 that have no magnetic order, and made weak magnets' moments several times too large. Its competing phases and elements may have used any of our builds. Put on one zero, their energies agreed within 0.13 meV per atom in nine of ten, but about one magnetic run in fifty ended in another state."}, "notes": ["The moments are spins alone, and a site's is that within a sphere whose radius is about 0.4 of its atom's shortest bond.", "A label such as Ba1 counts that element's sites, in the structure's order."], "caution": "Some of these results are doubtful; see the notes after them.", "structure": {"cell": {"a": 6.823, "b": 4.391, "c": 9.915, "beta": 107.6}, "sites": [["Ba", "2e", 0.2036, 0.25, 0.4276], ["Ba", "2e", 0.7151, 0.25, 0.9317], ["Al", "2e", 0.6653, 0.25, 0.2764], ["Ge", "2e", 0.1563, 0.25, 0.783]], "relaxed_in": "r²SCAN", "starting_structure": "a calculated one from the Alexandria database"}, "values": {"magnetic_order": "antiferromagnetic", "kind_of_order_is_decided_in_this_method": true, "net_moment_μB_per_formula_unit": 0.0, "site_moments_μB": {"Ba1": [0.02, -0.02], "Ba2": [0.02, -0.02], "Al": [0.11, -0.11]}, "list_of_orders": [{"order": "spins opposed in all of the Al–Al pairs at 5.68 Å, all at 5.74 Å and none at 5.99 Å", "energy_meV_per_magnetic_atom": -6.1}, {"order": "the ground state's order (spins opposed in all of the Al–Al pairs at 5.68 Å, all at 5.74 Å and all at 5.99 Å)", "energy_meV_per_magnetic_atom": -4.3}, {"order": "parallel spins", "energy_meV_per_magnetic_atom": 0}]}, "ground_state": {"method": "r²SCAN", "program": "dft", "energy_above_hull_meV_per_atom": 48}, "notes_on_the_results": {"notes": ["By their coarse meshes of k-points, the list's energies can be several meV off.", "Spins are parallel out to 4.39 Å, and opposed in all of the Al–Al pairs at 5.70 Å and in all at 5.75 Å. Each spin is spread over several atoms or lies between them. The spin density's absolute value adds up to 0.82 μB per formula unit, and the moments within atomic spheres, without their signs, to 0.15. The state that counts as parallel spins has a net moment of 0.79 μB per formula unit. DFT often gives a metal weak moments that the real one lacks, so this one's may not be real.", "This is the lowest state found from 19 collinear starts. The list's distances and energies, per Al, are from rougher runs with fewer k-points, on the structure relaxed from parallel spins. With the two compared states relaxed and with the full k-points, this state lies 8.5 meV per Al below parallel spins. The list leaves out the starts that lost their opposed spins, or that were compared only on other k-points, and some higher states. With the full k-points, the start that is lowest in the list ends 1.2 meV per Al above this order, before either is relaxed."]}}